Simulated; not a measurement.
{"formula": "V3Br8", "space_group": "R-3m", "property": "Bader charges", "method": {"name": "r²SCAN+U+rVV10 (U = 1 eV on V), with Bader's analysis of the density", "program": "our DFT code", "known_error": "In our tests on over 100 crystals, our DFT code's and VASP's mean charges of an element differed by 0.01 e in the median, and by about 0.3 e at most, in perchlorates, where our DFT code's match a calculation with all the electrons."}, "notes": ["A Bader charge is not an oxidation state: in a salt it's usually smaller, and in an alloy it also counts how the atoms share the space.", "Our own script averages the atoms' charges, and gives any maximum of the density on a bond between two like atoms of a non-metal or metalloid to those atoms.", "Electrons between the atoms, as in an electride, count as an atom's unless the density has a maximum there.", "The remaining notes are on the crystal's structure and ground state.", "r²SCAN+U+rVV10 can choose the wrong magnetic order, or give one to a crystal that really has none."], "caution": "The crystal's structure or ground state is in some doubt; see the notes after the results.", "structure": {"cell": {"a": 7.458, "c": 36.568}, "sites": [["V", "18h", 0.1666, 0.8334, 0.4164], ["Br", "6c", 0, 0, 0.2086], ["Br", "6c", 0, 0, 0.3751], ["Br", "18h", 0.1611, 0.8389, 0.5449], ["Br", "18h", 0.1616, 0.8384, 0.7111]], "relaxed_in": "r²SCAN+U+rVV10 (U = 1 eV on V)", "starting_structure": "a guess, made by putting other elements into another crystal's structure, and relaxing or resizing it with learned potentials"}, "values": {"mean_charges_e": {"V": 1.53, "Br": -0.57}, "mean_basin_volumes_Å3": {"V": 10.8, "Br": 32.6}}, "ground_state": {"method": "r²SCAN+U+rVV10", "program": "our DFT code", "energy_above_hull_meV_per_atom": 13, "magnetic_order": "ferromagnetic", "kind_of_order_is_decided_in_this_method": false}, "notes_on_the_results": {"notes": ["The remaining notes are on the crystal's structure and ground state.", "The magnetic order is undecided, since the lowest states are too close to rank with confidence.", "The ground state's Fermi level lies about 0.2 eV above a gap of about 0.6 eV, with 2 electrons between them for every 22 atoms.", "The crystal comes out as a metal with its U, which suits insulators: a U favours moments, and an order of charges or orbitals that would open a gap can be missed."]}, "run_times": {"this_property": ["Our DFT code, r²SCAN+U+rVV10 single point with Bader charges (22 atoms, 200 k-points, spin-polarised): 57 s on 16 vCPUs (AMD EPYC)."]}}